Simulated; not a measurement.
{"formula": "BaSrPdO3", "space_group": "Imm2", "property": "orbital make-up of the electronic states", "method": {"name": "r²SCAN, with Löwdin's projections of the states", "program": "our DFT code", "known_error": "In our tests on 61 crystals, our DFT code and VASP agreed within 0.05 eV on a centre and 1 point on a share nine times in ten, but another choice of orbitals often changes a share by 10 to 60% of itself, and typically moves a centre by 0.1 eV, or by 0.3 for an early metal's d and 0.7 for a metal's p."}, "notes": ["Our DFT code projects the states on free atoms' orbitals, made orthogonal by Löwdin's method, and our own script averages over energy, so counts and shares are approximate.", "A shell's centre is the mean energy of the middle 80% of its filled states, over all its element's atoms, and its marks are the means around their 10% and 90% points. Its count includes its share of the bonds, so a formally empty shell has one too.", "What a shell has below the lowest energy that is counted, as in the 2s bands of N, O and F, is left out, so its count can be short.", "Energies are from the valence-band top, and states are counted down to −12 eV, or −17 for Ba 5p. A shell may have gaps between its marks, so its centre is a mean and needn't be a level. Weight in a distant band can pull a mark far out, and the centre too.", "The shares of the highest filled and the lowest empty state are means over any states that are degenerate with them. Those within 0.3 eV can differ, since a flatter band nearby can outweigh that state.", "The rest of the states lies in shells that aren't named, such as most elements' outer s, or in no orbital, as between the atoms. Most metals' empty p shells aren't projected on, so their neighbours' counts and shares take in part of that weight.", "The empty d shells of Ba and Sr are projected on for the shares, and not for the counts.", "The d shells of Ba and Sr are wide enough to take in part of the neighbours' states, so their weight in the filled states can be too high.", "These states are calculated without spin–orbit coupling, which would split Ba 5p."], "caution": "The crystal's structure or ground state is in some doubt; see the notes after the results.", "structure": {"cell": {"a": 3.7, "b": 4.05, "c": 13.061}, "sites": [["Ba", "2a", 0, 0, 0], ["Sr", "2a", 0, 0, 0.2926], ["Pd", "2a", 0, 0, 0.6457], ["O", "2a", 0, 0, 0.486], ["O", "2a", 0, 0, 0.8016], ["O", "2b", 0, 0.5, 0.6596]], "relaxed_in": "r²SCAN", "starting_structure": "a calculated one, made by putting other elements into a structure from the Materials Project or the Crystallography Open Database and relaxing it with the learned potential PET-OMat"}, "values": {"filled_shells": {"Ba 5p": {"electrons_per_atom": 5.8, "centre_eV": -11.35, "lower_mark_eV": -11.7, "upper_mark_eV": -9.8}, "Pd 4d": {"electrons_per_atom": 8.6, "centre_eV": -2.55, "lower_mark_eV": -4.8, "upper_mark_eV": -0.5}, "O 2p": {"electrons_per_atom": 5.2, "centre_eV": -2.52, "lower_mark_eV": -4.8, "upper_mark_eV": -0.7}}, "shares_within_0.3_eV_of_the_valence_band_top_percent": {"Pd 4d": 47, "O 2p": 47, "Sr 4d": 2, "Ba 5d": 1, "the rest": 3}, "shares_within_0.3_eV_of_the_conduction_band_bottom_percent": {"Pd 4d": 54, "O 2p": 25, "Ba 5d": 2, "Sr 4d": 1, "the rest": 17}, "shares_of_the_highest_filled_state_percent": {"O 2p": 55, "Pd 4d": 40, "Sr 4d": 1, "the rest": 4}, "shares_of_the_lowest_empty_state_percent": {"Pd 4d": 56, "O 2p": 20, "Ba 5d": 2, "the rest": 21}}, "ground_state": {"method": "r²SCAN", "program": "our DFT code", "energy_above_hull_meV_per_atom": 15, "magnetic_order": "none"}, "notes_on_the_results": {"notes": ["The highest energy at which Ba 5p holds most of the states is −10.86 eV, and the next band begins 4.40 eV above that.", "The remaining notes are on the crystal's structure and ground state.", "In our tests on compounds of Rh, Ir, Pd, Pt or Au with oxygen or a halogen, so narrow a gap in r²SCAN was typically 45 to 65% narrower than HSE06's, which may itself be too wide."]}, "run_times": {"this_property": ["Our DFT code, r²SCAN single point with density of states, 2 runs (6 atoms, 8×8×8 k-mesh, 16×16×16 k-mesh for the density of states): 19 to 25 s each on 16 vCPUs (AMD EPYC).", "Of these, the runs added for the analysis of the shells (methods run: r²SCAN) used 6.7 vCPU-minutes.", "Of these, the runs added for the analysis of the band edges (methods run: r²SCAN) used 5.1 vCPU-minutes.", "A calculation may also rest on runs that weren't added for it."]}}